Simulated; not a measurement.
{"formula": "Ru2PtGa4", "space_group": "I4/mmm", "property": "plasma frequency and Fermi velocity", "method": {"name": "r²SCAN", "program": "The DFT code and BoltzTraP2 26.3.1", "known_error": "In our tests on 28 metals, its plasma frequencies missed the measured ones by 13% in the median and were mostly too high, most of all in the magnets Fe and FeSn, at 1.7 and 2.6 times the measured."}, "notes": ["BoltzTraP2 interpolated the bands from 453 irreducible k-points. The sums over the Fermi surface are at 300 K, without spin–orbit coupling. The plasma frequency is Drude's, unscreened. All electrons are taken to have one mean free path λ, which isn't calculated. Correlations that make electrons heavier are left out."], "values": {"plasma_frequency_eV": 4.22, "rms_fermi_velocity_1e5_m_per_s": 4.8, "resistivity_times_mean_free_path_1e-16_ohm_m2": 15.5, "lowest_plasma_frequency_eV": 4.18, "highest_plasma_frequency_eV": 4.24, "resistivity_times_mean_free_path_along_best_axis_1e-16_ohm_m2": 14.7, "resistivity_times_mean_free_path_along_worst_axis_1e-16_ohm_m2": 15.9}, "structure": {"cell": {"a": 5.939, "c": 6.036}, "sites": [["Ru", "4c", 0, 0.5, 0], ["Pt", "2a", 0, 0, 0], ["Ga", "8f", 0.25, 0.25, 0.25]], "relaxed_in": "r²SCAN", "starting_structure": "a calculated one from the Alexandria database"}, "ground_state": {"method": "r²SCAN", "program": "dft", "energy_above_hull_meV_per_atom": 93, "magnetic_order": "none"}, "notes_on_the_results": {"notes": ["The plasma frequency is 4.24 eV in the ab plane and 4.18 along c, with a root mean square of 4.22. On their own k-mesh, these sums have 0.45 states per eV and atom at the Fermi level.", "The resistivity times λ is 15.9 × 10⁻¹⁶ Ω m² in the ab plane and 14.7 along c, with a harmonic mean of 15.5."]}, "run_times": {"this_property": ["r²SCAN single point with band energies, 2 runs (7 atoms, 8×8×8 k-mesh): 19 s (bands at 75 k-points) and 28 s (bands at 180 k-points) on 4 vCPUs (Intel Xeon).", "r²SCAN single point with band energies, 3 runs (7 atoms, 8×8×8 k-mesh): from 5 s to 19 s (both of those: bands at 320 k-points) on 16 vCPUs, summing to 37 s.", "BoltzTraP2, band interpolation and Boltzmann transport, 3 runs (7 atoms, 5 bands): from 8 s (75 irreducible k-points) to 10 s (453 irreducible k-points) on 4 vCPUs (AMD EPYC), summing to 26 s.", "Together these used 15 vCPU-minutes."]}}